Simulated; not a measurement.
{"series": "The ions of VClₙ, in the gas", "what_changes": "the number of Cl ligands, n", "about": "These values are gathered from the members' own records, and the series may have further members that aren't given here. A pair of members is compared in the methods that have both. The methods disagree on it if two put it in opposite orders, each by more than any stated margin, and it's otherwise too close to tell if one is within that margin. Signs are counted likewise. A percentage is null where the mean size is within the margin. Agreement between methods doesn't show that they're right.", "quantities": [{"quantity": "the vertical ionisation energy, in eV", "methods_and_checks": ["Single points in PySCF, in a triple-zeta basis with diffuse functions (quadruple zeta for CCSD(T)), on ωB97X-D3(BJ) structures, with a shared spin–orbit shift and, unless the value is vertical, zero-point energy. A member may never have been made. The check that follows covers only the members that are marked as within it. On 24 measured vertical ionisation energies of transition metals' compounds (d⁰ and d¹⁰ halides and oxides, metallocenes and two carbonyls), ωB97M-V is off by a mean of 0.22 eV (2.3%), which passes the limit of 5% that was set beforehand, as do its trends."], "members": [{"member": "VCl", "note": "The lowest state of VCl⁺ at the neutral's structure differs from the neutral's by more than one electron's orbital, so a spectrum's first strong band may be another's.", "ωB97M-V": 7.48, "PBE0-D3(BJ)": 7.58, "r²SCAN-D4": 7.66, "B2GP-PLYP-D3(BJ)": 7.44, "CCSD(T)": 7.44}, {"member": "VCl2", "ωB97M-V": 9.42, "PBE0-D3(BJ)": 9.31, "r²SCAN-D4": 9.18, "B2GP-PLYP-D3(BJ)": 9.4, "CCSD(T)": 9.46}, {"member": "VCl4", "note": "ωB97M-V is 0.75 eV from CCSD(T) for this value, so the main value is unsure. CCSD(T) is unsure, since its triples move it by 1.27 eV for this value.", "ωB97M-V": 9.72, "PBE0-D3(BJ)": 9.44, "r²SCAN-D4": 8.86, "B2GP-PLYP-D3(BJ)": 8.36, "CCSD(T)": 8.97}], "agreement": {"margin": 0.05, "all methods": {"on_each_member's_sign": {"agree": 3, "disagree": 0}, "on_each_pair's_order": {"agree": 2, "disagree": 1}}, "PBE0-D3(BJ) against ωB97M-V": {"on_each_member's_sign": {"agree": 3, "disagree": 0}, "on_each_pair's_order": {"agree": 3, "disagree": 0}, "mean_difference": -0.0967, "mean_absolute_difference_as_percent_of_the_mean_size": 1.8, "mean_absolute_difference_in_changes_between_members_as_percent_of_their_mean_size": 17.0}, "r²SCAN-D4 against ωB97M-V": {"on_each_member's_sign": {"agree": 3, "disagree": 0}, "on_each_pair's_order": {"agree": 2, "disagree": 1}, "mean_difference": -0.307, "mean_absolute_difference_as_percent_of_the_mean_size": 4.8, "mean_absolute_difference_in_changes_between_members_as_percent_of_their_mean_size": 46.4}, "B2GP-PLYP-D3(BJ) against ωB97M-V": {"on_each_member's_sign": {"agree": 3, "disagree": 0}, "on_each_pair's_order": {"agree": 2, "disagree": 1}, "mean_difference": -0.473, "mean_absolute_difference_as_percent_of_the_mean_size": 5.3, "mean_absolute_difference_in_changes_between_members_as_percent_of_their_mean_size": 59.8}, "CCSD(T) against ωB97M-V": {"on_each_member's_sign": {"agree": 3, "disagree": 0}, "on_each_pair's_order": {"agree": 2, "disagree": 1}, "mean_difference": -0.25, "mean_absolute_difference_as_percent_of_the_mean_size": 3.1, "mean_absolute_difference_in_changes_between_members_as_percent_of_their_mean_size": 35.3}}}, {"quantity": "the adiabatic ionisation energy, in eV", "methods_and_checks": ["Single points in PySCF, in a triple-zeta basis with diffuse functions (quadruple zeta for CCSD(T)), on ωB97X-D3(BJ) structures, with a shared spin–orbit shift and, unless the value is vertical, zero-point energy. A member may never have been made. Each ion has the lowest form that any start reached. Other isomers weren't searched for, and may lie lower. The check that follows covers only the members that are marked as within it. On 23 measured adiabatic ionisation energies of transition metals' compounds (small oxides, carbonyls, Cp compounds and three monofluorides), ωB97M-V is off by a mean of 0.22 eV (2.9%), which passes the limit of 5% that was set beforehand, as do its trends."], "members": [{"member": "VCl", "ωB97M-V": 7.39, "PBE0-D3(BJ)": 7.49, "r²SCAN-D4": 7.57, "B2GP-PLYP-D3(BJ)": 7.36, "CCSD(T)": 7.35}, {"member": "VCl2", "ωB97M-V": 9.15, "PBE0-D3(BJ)": 9.04, "r²SCAN-D4": 8.86, "B2GP-PLYP-D3(BJ)": 9.05, "CCSD(T)": 9.09}, {"member": "VCl4", "note": "ωB97M-V is 0.60 eV from CCSD(T) for this value, so the main value is unsure. CCSD(T) is unsure, since its triples move it by 1.00 eV for this value.", "ωB97M-V": 9.51, "PBE0-D3(BJ)": 9.27, "r²SCAN-D4": 8.8, "B2GP-PLYP-D3(BJ)": 8.42, "CCSD(T)": 8.9}], "agreement": {"margin": 0.05, "all methods": {"on_each_member's_sign": {"agree": 3, "disagree": 0}, "on_each_pair's_order": {"agree": 2, "disagree": 1}}, "PBE0-D3(BJ) against ωB97M-V": {"on_each_member's_sign": {"agree": 3, "disagree": 0}, "on_each_pair's_order": {"agree": 3, "disagree": 0}, "mean_difference": -0.0833, "mean_absolute_difference_as_percent_of_the_mean_size": 1.7, "mean_absolute_difference_in_changes_between_members_as_percent_of_their_mean_size": 16.0}, "r²SCAN-D4 against ωB97M-V": {"on_each_member's_sign": {"agree": 3, "disagree": 0}, "on_each_pair's_order": {"agree": 2, "disagree": 1}, "mean_difference": -0.273, "mean_absolute_difference_as_percent_of_the_mean_size": 4.5, "mean_absolute_difference_in_changes_between_members_as_percent_of_their_mean_size": 42.0}, "B2GP-PLYP-D3(BJ) against ωB97M-V": {"on_each_member's_sign": {"agree": 3, "disagree": 0}, "on_each_pair's_order": {"agree": 2, "disagree": 1}, "mean_difference": -0.407, "mean_absolute_difference_as_percent_of_the_mean_size": 4.7, "mean_absolute_difference_in_changes_between_members_as_percent_of_their_mean_size": 50.0}, "CCSD(T) against ωB97M-V": {"on_each_member's_sign": {"agree": 3, "disagree": 0}, "on_each_pair's_order": {"agree": 2, "disagree": 1}, "mean_difference": -0.237, "mean_absolute_difference_as_percent_of_the_mean_size": 2.7, "mean_absolute_difference_in_changes_between_members_as_percent_of_their_mean_size": 26.9}}}, {"quantity": "the adiabatic electron affinity, in eV", "methods_and_checks": ["Single points in PySCF, in a triple-zeta basis with diffuse functions (quadruple zeta for CCSD(T)), on ωB97X-D3(BJ) structures, with a shared spin–orbit shift and, unless the value is vertical, zero-point energy. A member may never have been made. Each ion has the lowest form that any start reached. Other isomers weren't searched for, and may lie lower. The check that follows covers only the members that are marked as within it. On 36 measured adiabatic electron affinities of transition metals' compounds (mostly oxides and carbonyls, with only two halides), ωB97M-V is off by a mean of 0.20 eV (9.8%), which passes the limit of 12% that was set beforehand, as do its trends."], "members": [{"member": "VCl", "ωB97M-V": 1.17, "PBE0-D3(BJ)": 0.95, "r²SCAN-D4": 0.86, "B2GP-PLYP-D3(BJ)": 1.14, "CCSD(T)": 1.29}, {"member": "VCl2", "ωB97M-V": 1.56, "PBE0-D3(BJ)": 1.62, "r²SCAN-D4": 1.57, "B2GP-PLYP-D3(BJ)": 1.54, "CCSD(T)": 1.42}, {"member": "VCl4", "note": "ωB97M-V is 0.41 eV from CCSD(T) for this value, so the main value is unsure. CCSD(T) is unsure, since its triples move it by 0.87 eV for this value.", "ωB97M-V": 4.28, "PBE0-D3(BJ)": 3.98, "r²SCAN-D4": 3.58, "B2GP-PLYP-D3(BJ)": 3.73, "CCSD(T)": 3.87}], "agreement": {"margin": 0.05, "all methods": {"on_each_member's_sign": {"agree": 3, "disagree": 0}, "on_each_pair's_order": {"agree": 3, "disagree": 0}}, "PBE0-D3(BJ) against ωB97M-V": {"on_each_member's_sign": {"agree": 3, "disagree": 0}, "on_each_pair's_order": {"agree": 3, "disagree": 0}, "mean_difference": -0.153, "mean_absolute_difference_as_percent_of_the_mean_size": 8.3, "mean_absolute_difference_in_changes_between_members_as_percent_of_their_mean_size": 11.6}, "r²SCAN-D4 against ωB97M-V": {"on_each_member's_sign": {"agree": 3, "disagree": 0}, "on_each_pair's_order": {"agree": 3, "disagree": 0}, "mean_difference": -0.333, "mean_absolute_difference_as_percent_of_the_mean_size": 14.6, "mean_absolute_difference_in_changes_between_members_as_percent_of_their_mean_size": 22.8}, "B2GP-PLYP-D3(BJ) against ωB97M-V": {"on_each_member's_sign": {"agree": 3, "disagree": 0}, "on_each_pair's_order": {"agree": 3, "disagree": 0}, "mean_difference": -0.2, "mean_absolute_difference_as_percent_of_the_mean_size": 8.6, "mean_absolute_difference_in_changes_between_members_as_percent_of_their_mean_size": 17.0}, "CCSD(T) against ωB97M-V": {"on_each_member's_sign": {"agree": 3, "disagree": 0}, "on_each_pair's_order": {"agree": 3, "disagree": 0}, "mean_difference": -0.143, "mean_absolute_difference_as_percent_of_the_mean_size": 9.6, "mean_absolute_difference_in_changes_between_members_as_percent_of_their_mean_size": 17.0}}}, {"quantity": "the peak of the total cross section for ionisation by electrons, in Å²", "methods_and_checks": ["The binary-encounter-Bethe (BEB) model, on PySCF's Hartree–Fock orbitals with its threshold moved to DFT's ionisation energy, or on G₀W₀'s levels from ωB97X-D3(BJ). Both have core potentials beyond Ne. On 1 measured peak cross section of a transition metal's compound, BEB on Hartree–Fock's levels is off by 0.30 Å² (2.0%), but that is too few to judge."], "members": [{"member": "VCl", "BEB on Hartree–Fock's levels": 8.49, "BEB on G₀W₀'s levels": 8.54}, {"member": "VCl2", "BEB on Hartree–Fock's levels": 9.54, "BEB on G₀W₀'s levels": 10.6}, {"member": "VCl4", "BEB on Hartree–Fock's levels": 14.3, "BEB on G₀W₀'s levels": 16.6}], "agreement": {"BEB on G₀W₀'s levels against BEB on Hartree–Fock's levels": {"on_each_member's_sign": {"agree": 3, "disagree": 0}, "on_each_pair's_order": {"agree": 3, "disagree": 0}, "mean_difference": 1.14, "mean_absolute_difference_as_percent_of_the_mean_size": 10.5, "mean_absolute_difference_in_changes_between_members_as_percent_of_their_mean_size": 38.7}}}, {"quantity": "the mean static electronic polarisability, in Å³", "methods_and_checks": ["ωB97M-V without its VV10 term, in PySCF, with all electrons in x2c-TZVPPall and diffuse functions. The polarisability is the electronic part alone, from the dipole in small static fields. The check that follows covers only the members that are marked as within it. On 16 measured polarisabilities (of hydrides, halides, three metallocenes and OsO4), ωB97M-V is off by a mean of 0.31 Å³ (3.6%), which passes the limit of 6% that was set beforehand, as do its trends."], "members": [{"member": "VCl", "ωB97M-V": 11.5}, {"member": "VCl2", "ωB97M-V": 8.92}, {"member": "VCl4", "ωB97M-V": 14.3}]}]}